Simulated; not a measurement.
{"formula": "C6H12MnO14P2", "space_group": "P-1", "property": "electronic permittivity and Born charges", "method": {"name": "HSE06 perturbation theory, with the ions held, on the structure from r²SCAN+U+rVV10 (U = 1.7 eV on Mn), in its magnetic order", "program": "dft", "known_error": "In our tests of HSE06 on 15 magnetic insulators, beside four in which it gave no value or didn't finish, the electronic permittivity was typically 6% from the measured one, and no crystal's mean error was much over 10%, except in two compounds of Eu, whose values were 20 and 51% too high, but no tested crystal was molecular or hydrogen-bonded or was made of layers or chains."}, "notes": ["The indices and the reflectance, at normal incidence, hold well below the gap and above the vibrations, and the polarisability is by Clausius and Mossotti's relation. A single permittivity is a mean over directions, and the single index and the reflectance follow from the mean electronic permittivity. The principal indices are listed lowest first, and the birefringence is their spread.", "Tensors have x along a and y in the plane of a and b, and a Born tensor is that of the atom at its site's listed position, with a row for each direction of the field. An element's sites are numbered in the structure's order.", "The structure's stability wasn't tested in HSE06.", "The remaining notes are on the crystal's structure and ground state.", "In our tests on oxides of divalent Mn or Ni, the gap in r²SCAN with a U was mostly too narrow, by up to 1.8 eV.", "r²SCAN+U+rVV10 can choose the wrong magnetic order, or give one to a crystal that really has none."], "caution": "The crystal's structure or ground state is in some doubt; see the notes after the results.", "structure": {"cell": {"a": 5.222, "b": 5.422, "c": 11.547, "alpha": 83.24, "beta": 87.37, "gamma": 85.91}, "sites": [["Mn", "1a", 0, 0, 0], ["H", "2i", -0.0074, 0.9456, 0.3948], ["H", "2i", 0.2537, 0.0189, 0.2847], ["H", "2i", 0.2404, 0.1786, 0.7821], ["H", "2i", 0.3988, 0.7876, 0.8269], ["H", "2i", 0.4451, 0.1478, 0.8794], ["H", "2i", 0.4898, 0.7134, 0.4881], ["C", "2i", 0.007, 0.6827, 0.6743], ["C", "2i", 0.0874, 0.0814, 0.3352], ["C", "2i", 0.2322, 0.5993, 0.6025], ["P", "2i", 0.2675, 0.4738, 0.138], ["O", "2i", 0.0848, 0.5122, 0.2536], ["O", "2i", 0.1644, 0.2846, 0.0732], ["O", "2i", 0.2853, 0.7373, 0.0817], ["O", "2i", 0.2979, 0.069, 0.8502], ["O", "2i", 0.2969, 0.3757, 0.6017], ["O", "2i", 0.3479, 0.7795, 0.5413], ["O", "2i", 0.4624, 0.6154, 0.8123]], "relaxed_in": "r²SCAN+U+rVV10 (U = 1.7 eV on Mn)", "starting_structure": "a measured one from the Crystallography Open Database"}, "values": {"electronic_permittivity": 2.53, "refractive_index": 1.59, "principal_refractive_indices": [1.493, 1.594, 1.678], "birefringence": 0.185, "reflectance_below_the_gap": 0.052, "electronic_polarisability_Å3_per_formula_unit": 26.1, "electronic_permittivity_tensor": [[2.43, -0.12, -0.15], [-0.12, 2.78, -0.04], [-0.15, -0.04, 2.37]], "born_charges_e": [{"site": "Mn", "mean": 2.49, "tensor": [[2.37, 0.15, -0.12], [-0.04, 2.79, 0.02], [0.35, 0.11, 2.29]]}, {"site": "H1", "mean": 0.19, "tensor": [[0.15, 0.02, 0.07], [0.05, 0.25, 0], [0.06, 0.01, 0.17]]}, {"site": "H2", "mean": 0.14, "tensor": [[0.11, 0.03, 0.07], [0.02, 0.17, 0.01], [0.06, 0, 0.13]]}, {"site": "H3", "mean": 0.53, "tensor": [[0.43, -0.07, 0.09], [-0.06, 0.59, -0.16], [0.1, -0.08, 0.58]]}, {"site": "H4", "mean": 0.74, "tensor": [[0.55, -0.48, -0.09], [-0.31, 1.3, 0.18], [-0.01, 0.11, 0.37]]}, {"site": "H5", "mean": 0.69, "tensor": [[1.09, 0.36, 0.22], [0.49, 0.62, 0.21], [0.13, 0.12, 0.38]]}, {"site": "H6", "mean": 0.88, "tensor": [[1.05, -0.37, -0.57], [-0.44, 0.59, 0.39], [-0.65, 0.38, 1.0]]}, {"site": "C1", "mean": 0.4, "tensor": [[0.01, 0.62, -0.17], [0.66, 0.57, -0.85], [-0.28, -1.0, 0.61]]}, {"site": "C2", "mean": -0.22, "tensor": [[-0.16, -0.27, -0.02], [0, -0.25, -0.05], [-0.09, 0.26, -0.25]]}, {"site": "C3", "mean": 1.8, "tensor": [[1.56, -0.23, -0.67], [-0.52, 2.57, 0.14], [-0.73, -0.19, 1.25]]}, {"site": "P", "mean": 3.37, "tensor": [[3.3, 0.07, -0.3], [0.34, 3.42, -0.57], [-0.29, 0.03, 3.39]]}, {"site": "O1", "mean": -1.4, "tensor": [[-1.07, -0.03, 0.78], [-0.46, -1.32, 0.7], [0.89, 0.37, -1.82]]}, {"site": "O2", "mean": -1.5, "tensor": [[-1.31, -0.47, -0.16], [-0.48, -1.76, -0.4], [-0.34, -0.57, -1.42]]}, {"site": "O3", "mean": -1.65, "tensor": [[-1.47, -0.14, -0.04], [-0.16, -2.23, 0.49], [-0.13, 0.49, -1.26]]}, {"site": "O4", "mean": -1.19, "tensor": [[-1.31, 0.03, 0.07], [-0.1, -1.3, -0.14], [0.02, -0.09, -0.97]]}, {"site": "O5", "mean": -1.41, "tensor": [[-1.06, 0.43, 0.38], [0.55, -2.13, -0.27], [0.44, -0.13, -1.03]]}, {"site": "O6", "mean": -1.22, "tensor": [[-1.31, -0.07, 0.71], [-0.01, -1.06, 0.2], [0.86, 0.21, -1.3]]}, {"site": "O7", "mean": -1.39, "tensor": [[-1.76, 0.5, -0.3], [0.44, -1.42, 0.1], [-0.22, 0.04, -0.98]]}]}, "ground_state": {"method": "r²SCAN+U+rVV10", "program": "dft", "energy_above_hull_meV_per_atom": 132, "magnetic_order": "ferromagnetic", "kind_of_order_is_decided_in_this_method": false}, "notes_on_the_results": {"notes": ["The remaining notes are on the crystal's structure and ground state.", "Its volume ends 6% smaller than in the measured structure from which it began. The calculation leaves out thermal and zero-point expansion.", "The magnetic order is undecided, since the lowest states are too close to rank with confidence."]}, "run_times": {"this_property": ["HSE06 single point (35 atoms, 16 k-points, spin-polarised): 63 s on 16 vCPUs (Intel Xeon).", "HSE06 DFPT permittivity and Born charges with their ground state (35 atoms, 16 k-points, further k-points of its own for the field's response, spin-polarised): 9.0 min on 32 vCPUs (Intel Xeon).", "Together these used 5.1 vCPU-hours."]}}